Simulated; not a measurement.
{"formula": "WMo3Se2S6", "space_group": "P3m1", "property": "orbital make-up of the electronic states", "method": {"name": "r²SCAN+rVV10, with Löwdin's projections of the states", "program": "our DFT code", "known_error": "In our tests on 61 crystals, our DFT code and VASP agreed within 0.05 eV on a centre and 1 point on a share nine times in ten, but another choice of orbitals often changes a share by 10 to 60% of itself, and typically moves a centre by 0.1 eV, or by 0.3 for an early metal's d and 0.7 for a metal's p."}, "notes": ["Our DFT code projects the states on free atoms' orbitals, made orthogonal by Löwdin's method, and our own script averages over energy, so counts and shares are approximate.", "A shell's centre is the mean energy of the middle 80% of its filled states, over all its element's atoms, and its marks are the means around their 10% and 90% points. Its count includes its share of the bonds, so a formally empty shell has one too.", "Energies are from the valence-band top, and states are counted down to −17 eV. A shell may have gaps between its marks, so its centre is a mean and needn't be a level. Weight in a distant band can pull a mark far out, and the centre too.", "The shares of the highest filled and the lowest empty state are means over any states that are degenerate with them. Those within 0.3 eV can differ, since a flatter band nearby can outweigh that state.", "The rest of the states lies in shells that aren't named, such as most elements' outer s, or in no orbital, as between the atoms. Most metals' empty p shells aren't projected on, so their neighbours' counts and shares take in part of that weight.", "These states are calculated without spin–orbit coupling, which would split Se 4p and W 5d."], "caution": "The crystal's structure or ground state is in some doubt; see the notes after the results.", "values": {"filled_shells": {"W 5d": {"electrons_per_atom": 4.9, "centre_eV": null, "lower_mark_eV": null, "upper_mark_eV": -1.2}, "Mo 4d": {"electrons_per_atom": 5.2, "centre_eV": -3.48, "lower_mark_eV": null, "upper_mark_eV": -1.1}, "Se 4p": {"electrons_per_atom": 4.2, "centre_eV": -3.38, "lower_mark_eV": -5.8, "upper_mark_eV": -1.1}, "S 3p": {"electrons_per_atom": 4.3, "centre_eV": -4.09, "lower_mark_eV": -6.4, "upper_mark_eV": -2.0}}, "shares_within_0.3_eV_of_the_valence_band_top_percent": {"Mo 4d": 53, "S 3p": 15, "W 5d": 14, "Se 4p": 13, "the rest": 5}, "shares_within_0.3_eV_of_the_conduction_band_bottom_percent": {"Mo 4d": 69, "S 3p": 21, "Se 4p": 2, "W 5d": 1, "the rest": 7}, "shares_of_the_highest_filled_state_percent": {"Mo 4d": 33, "W 5d": 28, "S 3p": 27, "Se 4p": 6, "the rest": 7}, "shares_of_the_lowest_empty_state_percent": {"Mo 4d": 81, "S 3p": 12, "the rest": 7}}, "structure": {"cell": {"a": 3.203, "c": 25.244}, "sites": [["W", "1a", 0, 0, 0], ["Mo", "1a", 0, 0, 0.4912], ["Mo", "1b", "1/3", "2/3", 0.2458], ["Mo", "1b", "1/3", "2/3", 0.7452], ["Se", "1a", 0, 0, 0.6781], ["Se", "1a", 0, 0, 0.8123], ["S", "1a", 0, 0, 0.1846], ["S", "1a", 0, 0, 0.3071], ["S", "1b", "1/3", "2/3", 0.0615], ["S", "1b", "1/3", "2/3", 0.4299], ["S", "1b", "1/3", "2/3", 0.5524], ["S", "1b", "1/3", "2/3", 0.9385]], "relaxed_in": "r²SCAN+rVV10", "starting_structure": "a calculated one from the Alexandria database"}, "ground_state": {"method": "r²SCAN+rVV10", "program": "our DFT code", "energy_above_hull_meV_per_atom": 10, "magnetic_order": "none"}, "notes_on_the_results": {"notes": ["Part of W 5d lies far down, among the s bands, which pull its lower mark down to −9.6 eV, and can pull its centre too, which comes out at −3.92 eV, so neither is given as a value.", "Part of Mo 4d lies far down, among the s bands, which pull its lower mark down to −8.6 eV, so that isn't given as a value.", "The remaining notes are on the crystal's structure and ground state.", "At its size, the gap in r²SCAN+rVV10 is typically 20 to 40% too narrow, by our tests, and can be under half the real one."]}, "run_times": {"this_property": ["Our DFT code, r²SCAN+rVV10 single point with density of states (12 atoms, 363 k-points, 1,200-point k-mesh for the density of states): 40 s on 16 vCPUs (AMD EPYC)."]}}